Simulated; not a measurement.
{"series": "Permittivity and gap: rutile TiO₂, as a (hkl) film strained 50% of the way to the lattice of IrO₂", "what_changes": "the film's plane", "about": "These values are gathered from the members' own records, and the series may have further members that aren't given here. A pair of members is compared in the methods that have both. The methods disagree on it if two put it in opposite orders, each by more than any stated margin, and it's otherwise too close to tell if one is within that margin. Signs are counted likewise. A percentage is null where the mean size is within the margin. Agreement between methods doesn't show that they're right.", "quantities": [{"quantity": "1000 over the static permittivity normal to the film", "methods_and_checks": ["DFT in VASP at 0 K, in small ordered cells, from structures that the learned potential PET-MAD proposed. Each functional has its own relaxations. A ferroelectric cell's permittivity is that of one frozen domain. So a dopant or strain that makes it more polar can lower it here, and yet raise it at room temperature, by bringing the Curie point nearer. No such permittivity has a check against measurements. Of the checks against measurements that bear on such cells, r²SCAN+rVV10 passed 1 and missed 3, as the members' records say. Undoped rutile TiO₂ is much too soft here. Its permittivity in r²SCAN+rVV10 is about 270 along a and 440 along c, against a measured 90 and 167 at room temperature, and 115 and 251 at 4 K (Samara and Peercy). So it probably turns polar too readily with strain or dopants. In PBEsol even the stress-free crystal distorts, by its vibration at (½, ½, ¼), which the real one doesn't."], "members": [{"member": "(001)", "note": "Its own record lists a doubt.", "r²SCAN+rVV10": 3.3, "PBEsol": 1.7, "LDA": 4.1}, {"member": "(100)", "note": "By formal charges, its ions' shifts give a polarisation in µC/cm² of 22.9 in r²SCAN+rVV10, 29.8 in PBEsol and 21.5 in the LDA. Its own record lists a doubt.", "r²SCAN+rVV10": 5.5, "PBEsol": 7.7, "LDA": 6.1}, {"member": "(101)", "note": "Its own record lists a doubt.", "r²SCAN+rVV10": 2.8, "PBEsol": 1.2, "LDA": 3.6}, {"member": "(110)", "note": "By formal charges, its ions' shifts give a polarisation in µC/cm² of 22.4 in r²SCAN+rVV10, 29.2 in PBEsol and 21.1 in the LDA. Its own record lists a doubt.", "r²SCAN+rVV10": 5.1, "PBEsol": 6.9, "LDA": 5.8}, {"member": "(111)", "note": "Its own record lists a doubt.", "r²SCAN+rVV10": 3.8, "PBEsol": 2.7, "LDA": 3.7}], "agreement": {"margin": 0.3, "all methods": {"on_each_member's_sign": {"agree": 5, "disagree": 0}, "on_each_pair's_order": {"agree": 7, "disagree": 1, "too_close_to_tell": 2}}, "PBEsol against r²SCAN+rVV10": {"on_each_member's_sign": {"agree": 5, "disagree": 0}, "on_each_pair's_order": {"agree": 10, "disagree": 0}, "mean_difference": -0.06, "mean_absolute_difference_as_percent_of_the_mean_size": 40.5, "mean_absolute_difference_in_changes_between_members_as_percent_of_their_mean_size": 152.8}, "LDA against r²SCAN+rVV10": {"on_each_member's_sign": {"agree": 5, "disagree": 0}, "on_each_pair's_order": {"agree": 7, "disagree": 1, "too_close_to_tell": 2}, "mean_difference": 0.56, "mean_absolute_difference_as_percent_of_the_mean_size": 14.6, "mean_absolute_difference_in_changes_between_members_as_percent_of_their_mean_size": 27.8}}}, {"quantity": "1000 over the mean static permittivity", "methods_and_checks": ["DFT in VASP at 0 K, in small ordered cells, from structures that the learned potential PET-MAD proposed. Each functional has its own relaxations. A ferroelectric cell's permittivity is that of one frozen domain. So a dopant or strain that makes it more polar can lower it here, and yet raise it at room temperature, by bringing the Curie point nearer. No such permittivity has a check against measurements. Of the checks against measurements that bear on such cells, r²SCAN+rVV10 passed 1 and missed 3, as the members' records say. Undoped rutile TiO₂ is much too soft here. Its permittivity in r²SCAN+rVV10 is about 270 along a and 440 along c, against a measured 90 and 167 at room temperature, and 115 and 251 at 4 K (Samara and Peercy). So it probably turns polar too readily with strain or dopants. In PBEsol even the stress-free crystal distorts, by its vibration at (½, ½, ¼), which the real one doesn't."], "members": [{"member": "(001)", "note": "Its own record lists a doubt.", "r²SCAN+rVV10": 4.4, "PBEsol": 2.8, "LDA": 5.4}, {"member": "(100)", "note": "By formal charges, its ions' shifts give a polarisation in µC/cm² of 22.9 in r²SCAN+rVV10, 29.8 in PBEsol and 21.5 in the LDA. Its own record lists a doubt.", "r²SCAN+rVV10": 5.8, "PBEsol": 8.6, "LDA": 5.8}, {"member": "(101)", "note": "Its own record lists a doubt.", "r²SCAN+rVV10": 3.6, "PBEsol": 1.9, "LDA": 4.6}, {"member": "(110)", "note": "By formal charges, its ions' shifts give a polarisation in µC/cm² of 22.4 in r²SCAN+rVV10, 29.2 in PBEsol and 21.1 in the LDA. Its own record lists a doubt.", "r²SCAN+rVV10": 5.6, "PBEsol": 8.3, "LDA": 5.7}, {"member": "(111)", "note": "Its own record lists a doubt.", "r²SCAN+rVV10": 3.9, "PBEsol": 3.1, "LDA": 3.6}], "agreement": {"margin": 0.3, "all methods": {"on_each_member's_sign": {"agree": 5, "disagree": 0}, "on_each_pair's_order": {"agree": 6, "disagree": 1, "too_close_to_tell": 3}}, "PBEsol against r²SCAN+rVV10": {"on_each_member's_sign": {"agree": 5, "disagree": 0}, "on_each_pair's_order": {"agree": 7, "disagree": 0, "too_close_to_tell": 3}, "mean_difference": 0.28, "mean_absolute_difference_as_percent_of_the_mean_size": 41.2, "mean_absolute_difference_in_changes_between_members_as_percent_of_their_mean_size": 218.0}, "LDA against r²SCAN+rVV10": {"on_each_member's_sign": {"agree": 5, "disagree": 0}, "on_each_pair's_order": {"agree": 7, "disagree": 0, "too_close_to_tell": 3}, "mean_difference": 0.36, "mean_absolute_difference_as_percent_of_the_mean_size": 10.3, "mean_absolute_difference_in_changes_between_members_as_percent_of_their_mean_size": 59.0}}}, {"quantity": "the permittivity between fields of ±1 MV/cm normal to the film", "methods_and_checks": ["DFT in VASP at 0 K, in small ordered cells, from structures that the learned potential PET-MAD proposed. Each functional has its own relaxations. Of the checks against measurements that bear on such cells, r²SCAN+rVV10 passed none and missed 1, as the members' records say."], "members": [{"member": "(001)", "note": "Its own record lists a doubt.", "r²SCAN+rVV10": 254.0, "PBEsol": 343.0, "LDA": 223.0}, {"member": "(100)", "note": "Its own record lists a doubt.", "r²SCAN+rVV10": 220.0, "PBEsol": 136.0, "LDA": 189.0}, {"member": "(101)", "note": "Its own record lists a doubt.", "r²SCAN+rVV10": 263.0, "PBEsol": 345.0, "LDA": 230.0}, {"member": "(110)", "note": "Its own record lists a doubt.", "r²SCAN+rVV10": 209.0, "PBEsol": 147.0, "LDA": 183.0}, {"member": "(111)", "note": "Its own record lists a doubt.", "r²SCAN+rVV10": 291.0, "PBEsol": 363.0, "LDA": 255.0}], "agreement": {"margin": 7.6, "all methods": {"on_each_member's_sign": {"agree": 5, "disagree": 0}, "on_each_pair's_order": {"agree": 8, "disagree": 1, "too_close_to_tell": 1}}, "PBEsol against r²SCAN+rVV10": {"on_each_member's_sign": {"agree": 5, "disagree": 0}, "on_each_pair's_order": {"agree": 8, "disagree": 1, "too_close_to_tell": 1}, "mean_difference": 19.4, "mean_absolute_difference_as_percent_of_the_mean_size": 31.4, "mean_absolute_difference_in_changes_between_members_as_percent_of_their_mean_size": 236.7}, "LDA against r²SCAN+rVV10": {"on_each_member's_sign": {"agree": 5, "disagree": 0}, "on_each_pair's_order": {"agree": 8, "disagree": 0, "too_close_to_tell": 2}, "mean_difference": -31.4, "mean_absolute_difference_as_percent_of_the_mean_size": 12.7, "mean_absolute_difference_in_changes_between_members_as_percent_of_their_mean_size": 10.6}}}, {"quantity": "the gap, in eV", "methods_and_checks": ["DFT in VASP at 0 K, in small ordered cells, from structures that the learned potential PET-MAD proposed. Each functional has its own relaxations, but for the hybrids and any G₀W₀, which are on the r²SCAN+rVV10 structures. Of the checks against measurements that bear on such cells, HSE06 passed 1 and missed none, as the members' records say."], "members": [{"member": "(001)", "note": "Its own record lists a doubt.", "r²SCAN+rVV10": 2.22, "PBEsol": 1.85, "LDA": 1.84, "HSE06": 3.43, "dielectric-dependent hybrid": 3.01}, {"member": "(100)", "note": "Its own record lists a doubt.", "r²SCAN+rVV10": 2.32, "PBEsol": 2.03, "LDA": 1.91, "HSE06": 3.5, "dielectric-dependent hybrid": 3.1}, {"member": "(101)", "note": "Its own record lists a doubt.", "r²SCAN+rVV10": 2.23, "PBEsol": 1.87, "LDA": 1.85, "HSE06": 3.43, "dielectric-dependent hybrid": 3.02}, {"member": "(110)", "note": "Its own record lists a doubt.", "r²SCAN+rVV10": 2.32, "PBEsol": 2.02, "LDA": 1.91, "HSE06": 3.49, "dielectric-dependent hybrid": 3.1}, {"member": "(111)", "note": "Its own record lists a doubt.", "r²SCAN+rVV10": 2.23, "PBEsol": 1.88, "LDA": 1.84, "HSE06": 3.43, "dielectric-dependent hybrid": 3.03}], "agreement": {"margin": 0.02, "all methods": {"on_each_member's_sign": {"agree": 5, "disagree": 0}, "on_each_pair's_order": {"agree": 6, "disagree": 0, "too_close_to_tell": 4}}, "PBEsol against r²SCAN+rVV10": {"on_each_member's_sign": {"agree": 5, "disagree": 0}, "on_each_pair's_order": {"agree": 6, "disagree": 0, "too_close_to_tell": 4}, "mean_difference": -0.334, "mean_absolute_difference_as_percent_of_the_mean_size": 14.8, "mean_absolute_difference_in_changes_between_members_as_percent_of_their_mean_size": 75.9}, "LDA against r²SCAN+rVV10": {"on_each_member's_sign": {"agree": 5, "disagree": 0}, "on_each_pair's_order": {"agree": 6, "disagree": 0, "too_close_to_tell": 4}, "mean_difference": -0.394, "mean_absolute_difference_as_percent_of_the_mean_size": 17.4, "mean_absolute_difference_in_changes_between_members_as_percent_of_their_mean_size": 31.0}, "HSE06 against r²SCAN+rVV10": {"on_each_member's_sign": {"agree": 5, "disagree": 0}, "on_each_pair's_order": {"agree": 6, "disagree": 0, "too_close_to_tell": 4}, "mean_difference": 1.19, "mean_absolute_difference_as_percent_of_the_mean_size": 52.7, "mean_absolute_difference_in_changes_between_members_as_percent_of_their_mean_size": 34.5}, "dielectric-dependent hybrid against r²SCAN+rVV10": {"on_each_member's_sign": {"agree": 5, "disagree": 0}, "on_each_pair's_order": {"agree": 6, "disagree": 0, "too_close_to_tell": 4}, "mean_difference": 0.788, "mean_absolute_difference_as_percent_of_the_mean_size": 34.8, "mean_absolute_difference_in_changes_between_members_as_percent_of_their_mean_size": 17.2}}}]}